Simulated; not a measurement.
{"formula": "ScCo4In", "space_group": "F-43m", "property": "magnetocrystalline anisotropy and orbital moments", "method": {"name": "r²SCAN with spin–orbit coupling, by second variation with a local stand-in for r²SCAN's exchange–correlation kernel in the spins' response", "program": "dft", "known_error": "We haven't tested its orbital moments against measurements."}, "notes": ["Orbital moments are means over a site's atoms, within atomic spheres, in second variation, and positive where parallel to the atom's spin.", "The finest k-mesh has 432 points, with 58 empty bands and a smearing of 0.1 eV.", "The remaining notes are on the crystal's structure and ground state.", "r²SCAN puts the magnetic metals Cr, Fe and Co too low in energy beside many of their compounds, so one that has been made can seem unstable, most of all where that element is among its competing phases.", "r²SCAN can give a metal moments that are too large, or that the real one lacks, and can choose the wrong order."], "structure": {"cell": {"a": 6.929}, "sites": [["Sc", "4a", 0, 0, 0], ["Co", "16e", 0.6258, 0.6258, 0.6258], ["In", "4c", 0.25, 0.25, 0.25]], "relaxed_in": "r²SCAN", "starting_structure": "a calculated one from the Alexandria database"}, "values": {"anisotropy_constant_MJ_per_m3": null, "spin_magnetisation_T": 0.91, "orbital_moments_μB": {"spins along a": {"Sc": -0.012, "Co": 0.087}}}, "ground_state": {"method": "r²SCAN", "program": "dft", "energy_above_hull_meV_per_atom": 7, "magnetic_order": "ferromagnetic"}, "notes_on_the_results": {"notes": ["Spin–orbit coupling is added to the collinear state by second variation. In r²SCAN the spin moments within atomic spheres are Sc −0.33, Co 1.87 μB.", "The crystal and its order are cubic, so to second order in the coupling no direction is favoured. The fourth-order constant that is left isn't calculated. In a metal it is usually some hundredths of a MJ/m³, but can be much more where an atom has a large orbital moment."]}, "run_times": {"this_property": ["r²SCAN single point with force-theorem magnetic anisotropy (6 atoms, 432 k-points, spin-polarised): 35 s on 4 vCPUs (AMD EPYC)."]}}